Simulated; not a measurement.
{"formula": "Ti0.233Zr0.767S3", "space_group": "P2_1/m", "property": "random alloy", "of": {"alloy": "Ti1-xZrxS3", "x": 0.767}, "method": {"name": "r²SCAN+rVV10 on a special quasirandom cell of 120 atoms, at 0 K and without the entropy of mixing; the gap is HSE06's without spin–orbit coupling, self-consistent on one k-point, plus what a dense mesh adds in the end members, and with degenerate band edges averaged", "program": "The DFT code, and icet 4.0 for the arrangement", "known_error": "In our tests on 150 semiconductors to which it gave 1 to 4 eV, HSE06 missed the measured gap by 0.3 eV on average, and was up to about 1 eV too narrow in ionic ones; in 15 alloys, mostly of tetrahedral semiconductors, its bowing was 0.2 eV off on average."}, "notes": ["A point with no name holds a band edge of an end member, and in the alloy may lie on a valley's slope.", "The distances are means over each shared site's 8 nearest atoms.", "The formation energy is relative to ω-Ti (lower in r²SCAN+rVV10 than its usual form), ω-Zr (lower in r²SCAN+rVV10 than its usual form) and orthorhombic S₈.", "Coordinates of k are in the reciprocal axes of the conventional cell."], "caution": "Some of these results are doubtful; see the notes after them.", "structure": {"cell": {"a": 5.113, "b": 3.585, "c": 8.984, "beta": 97.33}, "sites": [[{"Ti": 0.233, "Zr": 0.767}, "2e", 0.2157, 0.25, 0.3462], ["S", "2e", 0.0269, 0.25, 0.8264], ["S", "2e", 0.6246, 0.25, 0.8296], ["S", "2e", 0.7378, 0.25, 0.4468]], "relaxed_in": "r²SCAN+rVV10", "starting_structure": "one between the relaxed TiS3 and ZrS3, both begun in the structure of TiS3, which is a measured one from the Crystallography Open Database"}, "values": {"band_gap_eV": 1.76, "band_gap_with_spin_orbit_eV": 1.75, "gap_type": null, "valence_top_at": "Γ", "conduction_bottom_at": "zone-boundary point k = (0, 0, 0.5)", "least_direct_gap_eV": 1.79, "gaps_to_the_conduction_edge_at_other_points_eV": {"near k = (0.22, 0, −0.02)": 2.04, "zone-boundary point k = (0.5, 0, 0)": 2.17, "zone-boundary point k = (0.5, 0, −0.5)": 2.18}, "bowing_at_this_x_eV": 0.24, "end_members_gaps_in_this_structure_eV": {"TiS3": 1.08, "ZrS3": 1.98}, "mixing_energy_meV_per_atom": 6.6, "interaction_parameter_eV_per_shared_site": 0.148, "formation_energy_eV_per_atom": -1.367, "density_g_per_cm3": 3.6, "volume_Å3_per_atom": 20.42, "volume_above_vegards_law_percent": 0.3, "mean_nearest_neighbour_distances_Å": {"Ti–S": 2.54, "Zr–S": 2.64}}, "ground_state": {"method": "r²SCAN+rVV10", "program": "dft", "energy_above_hull_meV_per_atom": 7}, "notes_on_the_results": {"notes": ["The direct and indirect gaps are too close to tell which is the smaller.", "The structure is the supercell's average, in TiS3's symmetry, and the atoms lie up to 0.21 Å from its sites. A learned potential took the relaxation's first steps, and DFT finished it."]}, "run_times": {"this_property": ["r²SCAN+rVV10 single point, 7 runs (8 atoms): from 7 s (80 k-points, light settings) to 20 s (288 k-points) on 4 vCPUs, summing to 84 s.", "r²SCAN+rVV10 relaxation, 2 runs (8 atoms, 8 steps): 15 s (60 k-points) and 19 s (126 k-points) on 4 vCPUs.", "r²SCAN+rVV10 relaxation, 3 runs: from 6 s (8 atoms, 288 k-points, 4 steps) to 2.5 min (120 atoms, 2×2×2 k-mesh, 6 steps) on 16 vCPUs (AMD EPYC), summing to 2.8 min.", "r²SCAN+rVV10 single point with band energies, 7 runs (8 atoms): from 6 s (150 k-points, bands at 22 k-points) to 16 s (150 k-points, bands at 244 k-points) on 4 vCPUs, summing to 64 s.", "r²SCAN+rVV10 single point with band energies, 2 runs: 6 s (8 atoms, 60 k-points, bands at 125 k-points) and 60 s (120 atoms, 1 k-point, bands at 5 k-points) on 16 vCPUs (AMD EPYC).", "The learned potential PET-MAD, first guess at the structure, which DFT may not use (8 atoms): 9 s on 4 vCPUs (AMD EPYC).", "The learned potential PET-MAD, relaxations of the shaken end members, with the choice of their supercell (120 atoms): 80 s on 4 vCPUs (AMD EPYC).", "HSE06 single point with band energies, 4 runs (8 atoms, bands at 5 k-points): from 17 s (120 k-points) to 22 s (15 k-points) on 16 vCPUs (AMD EPYC), summing to 80 s.", "icet and the learned potential PET-MAD, search for a special quasirandom structure, and its relaxation to start DFT from (120 atoms): 2.0 min on 4 vCPUs (AMD EPYC).", "r²SCAN+rVV10+SOC single point with band energies, 2 runs (8 atoms, 15 k-points, bands at 5 k-points): 12 s each on 4 vCPUs (AMD EPYC).", "HSE06 single point with unfolded bands (120 atoms, 1 k-point, bands at 5 k-points): 39 min on 32 vCPUs (AMD EPYC).", "Together these used 22 vCPU-hours.", "Its runs, timed or not, include those on its pure end members."]}}